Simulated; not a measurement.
{"formula": "K3La3PtO8", "space_group": "R-3m", "property": "refractive index and optical absorption", "method": {"name": "r²SCAN by independent particles, moved to HSE06's gap, without excitons, local fields, phonons or spin–orbit coupling", "program": "dft", "known_error": "In our tests on 54 crystals with direct gaps over 1.2 eV, it missed the refractive index measured below the gap by 3% on average, while Abbe numbers were about a quarter too high, and absorption near the edge was often only half the measured."}, "notes": ["If p, d or f levels of Pt form a band edge, spin–orbit coupling mixes them, which can brighten a weak or forbidden transition, though not one that parity forbids, and can shrink the spread between polarisations. r²SCAN misplaces the f levels of La, so the transitions from or to them are unreliable.", "If this gap lies between the filled and the empty d levels of Pt, excitations within that shell can absorb light far below it.", "The onsets share the error of HSE06's gap. We have no test on such crystals, and in our tests on nine compounds of Pd, Pt or Ir without moments, none an oxide, fluoride or chloride, HSE06 missed the measured gap by 0.3 eV on average, either way.", "Coordinates of k are in the reciprocal axes of the conventional cell.", "The remaining notes are on the crystal's structure and ground state.", "In our tests on compounds of Rh, Ir, Pd, Pt or Au with oxygen or a halogen, the gap in r²SCAN was typically 30 to 50% narrower than HSE06's, which may itself be too wide.", "With spin–orbit coupling a gap in r²SCAN is usually too narrow, so it needn't be nearer the real one than the gap without."], "caution": "Some of these results are doubtful; see the notes after them.", "values": {"refractive_index_at_long_wavelengths": 1.91, "electronic_permittivity": 3.64, "refractive_index_at_589_nm": 1.96, "refractive_index_at_589_nm_by_polarisation": {"across c": 2.02, "along c": 1.84}, "birefringence_at_long_wavelengths": 0.159, "birefringence_at_589_nm": 0.179, "abbe_number": 25, "onset_of_direct_absorption_at_1_per_μm_eV": 4.45, "onset_above_band_gap_eV": 1.33, "onset_of_direct_absorption_at_10_per_μm_eV": 4.81, "direct_absorption_at_589_nm_per_μm": 0, "efficiency_of_an_ideal_solar_cell_0.5_μm_thick_by_direct_absorption_percent": 0.3}, "structure": {"cell": {"a": 7.146, "c": 18.568}, "sites": [["K", "9d", 0.5, 0, 0.5], ["La", "9e", 0.5, 0, 0], ["Pt", "3a", 0, 0, 0], ["O", "6c", 0, 0, 0.2689], ["O", "18h", 0.1459, 0.8541, 0.0588]], "relaxed_in": "r²SCAN", "starting_structure": "a calculated one from the Alexandria database"}, "ground_state": {"method": "r²SCAN", "program": "dft", "energy_above_hull_meV_per_atom": 91, "magnetic_order": "none"}, "notes_on_the_results": {"notes": ["Every transition is moved up by 1.25 eV, which makes the least direct gap 3.11 eV, as in HSE06. That is also its band gap.", "The transition across r²SCAN's least direct gap, at the zone-boundary point k = (0, 0.5, 1), is forbidden or nearly so: its Kane energy 2|p|²/m is under 0.01 eV. No transition at that point up to 3.0 eV higher has a mean Kane energy of 1 eV.", "Direct absorption that is under 1 per μm, but can still matter in a thick piece, begins at the least direct gap of 3.11 eV.", "Some polarisation reaches 1 per μm at 4.44 eV, and at 4.63 eV all of them do, a spread of 0.18 eV. By axis, it is first reached at 4.44 eV across c and 4.63 eV along c.", "Up to 10 eV, the mean ε₂, smoothed by 0.1 eV, has peaks of 4.0 at 5.5 eV, 5.5 at 6.7 eV and 3.0 at 8.2 eV.", "Sunlight (AM1.5G) offers 1.3 mA/cm² above the band gap of 3.11 eV, of which a film 500 nm thick on a mirror, with no reflection at its front, absorbs 0.1. With only the radiative loss of a perfect absorber with that gap, a film's efficiency would be 0.3%.", "Spin–orbit coupling, which is left out, narrows the least direct gap by 0.09 eV, and may move the onsets by as much."]}, "run_times": {"this_property": ["HSE06 single point with band energies (15 atoms, 50 k-points, bands at 2 k-points): 34 s on 16 vCPUs (Intel Xeon).", "r²SCAN single point with independent-particle optics (15 atoms, 4×4×4 k-mesh, 159 bands, k·p interpolation between the k-points): 52 s on 4 vCPUs (Intel Xeon).", "r²SCAN single point with independent-particle optics (15 atoms, 4×4×4 k-mesh, 1 k-point for the optics, 65 empty bands): 21 s on 4 vCPUs (Intel Xeon).", "Together these used 14 vCPU-minutes."]}}